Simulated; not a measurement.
{"film": "amorphous In–Ga oxide (In:Ga = 1:2)", "defect": "an oxygen vacancy", "method": "Plane-wave PAW DFT in VASP 6.6.1, with the potentials In_d, Ga_d_GW, Zn, O and H, at 450 eV, in a periodic amorphous cell of about 72 metal atoms, made self-consistent at the one k-point (¼, ¼, ¼). Each run begins with a rough one in PBEsol, which in a charged cell gives a BRMIX warning, as it starts from neutral atoms. Every run is a single point at a structure that r²SCAN relaxed in our DFT code, in a cell that a learned potential had quenched. A defect's structure is a minimum from a search about one site. It needn't be the lowest there, nor its charge the stable one. The cell has one defect for about 100 O, and a uniform background cancels any charge. Its O are matched to the perfect film's by the least movement, which also names any vacant site, and a distance from the defect is from the nearest of that site and its H. r²SCAN and LAK are meta-GGAs, and HSE06 is a screened hybrid. A shift is a core electron's binding energy, as XPS sees it, less its element's mean in the perfect cell. An initial-state shift has no hole, and is that of the depth of r²SCAN's 1s level, for the metals too. A shift with the hole comes from the cost in total energy of taking an electron from one atom's O 1s, In 3d, Ga 2p or Zn 2p shell and out of the cell, while the valence electrons relax, without spin, and the atoms and the other core electrons are held. That cost less the 1s level's depth is set against its mean over eight O, or two atoms of that metal, drawn at random from the perfect cell, and the difference is added to the initial-state shift. A defect's cell is aligned with the perfect one on the levels of the half of the atoms that lie furthest from the defect. The atoms described are any hydroxyl's O, the nearest metal to any H on metal and, where electrons are trapped, the nearby metal or pair of metals whose spheres gain most s electrons in r²SCAN. Beside an H, those must also match the metals that hold the electrons in our DFT code. If that leaves no O or no metal, the most changed one is added, which is that within 4 Å whose 1s level the defect moves most, up or down. In, Ga and Zn count as bonded to O within 2.65, 2.35 and 2.5 Å, and to H within 2.45, 2.2 and 2.25, and H to O within 1.3.", "film's_making": "The film is modelled by 8 cubic, periodic and stoichiometric cells of 180 atoms, with no surface and no hydrogen of their own. A learned potential cooled each from a melt, at 10 K/ps from 1,900 to 700 K, at no pressure. r²SCAN relaxed the cells to zero pressure, though a cube keeps a shear stress of about 1 GPa, and aged them: it put a vacancy (neutral, and +2) or a proton at each O, or a hydride beside each metal atom, relaxed, undid that and relaxed again, and kept any form that was over 0.04 eV lower with no O–O or metal–metal bond. A wider search can still find lower ones. A sputtered or ALD film isn't made so, and its structure may differ.", "known_errors": "An initial-state shift can have the wrong sign beside a defect: in our first 450 or so defects, r²SCAN's hole added 0.4 to 1.0 eV at a hydroxyl, and took 0.3 to 1.0 eV from a metal with trapped electrons, 0.2 ± 0.1 from a hydride's metal and 0.1 ± 0.2 from an O beside a vacancy. Beside a charged defect that was alone, with no free carriers, the shifts would be roughly 0.2 eV higher for each positive charge and lower for each negative one, which can be 100% of them, and that isn't added. The few drawn atoms leave the zero of the shifts with a hole unsure by about 0.04 eV, or 8% of a shift of 0.5 eV. In five defects' cells, a cutoff of 600 eV or four k-points moved r²SCAN's shifts by at most 0.01 eV, or 2% of their mean size. Between gases, such shifts were within about 5% of those of PySCF with all electrons, though each metal had only two or three gases. No larger cell was tried, and no second code has repeated a film.", "lab_check": "Against hydroxyls' measured O 1s shifts in eight crystalline hydroxides and oxyhydroxides, r²SCAN's were 14% (0.16 eV) off on average, mostly too small, which passes our bar of 25%. LAK's and HSE06's were 12% off. In amorphous InGaZnO₄, ZnGa₂O₄ and ZnAl₂O₄, seven separations of O 1s from a metal's line, less the same in that metal's own oxide, were 92% (0.23 eV) off in r²SCAN, which misses that bar, though the sources themselves scatter by 0.1 to 0.3 eV. The shifts of metal–metal bonds in GaSe and InSe had the right sign and were 33% too small, but are too few for a test. No shift at a vacancy or a hydride was checked.", "series": "XPS shifts: oxygen vacancies in amorphous In–Ga oxide (In:Ga = 1:2)", "cell": {"name": "cell 5, site 87", "atoms_with_no_defect": "In24 Ga48 O108", "side_Å": 13.04, "film's_density_g/cm³": 5.82}, "charge": "+2", "metals_about_the_vacant_site_in_the_perfect_film": "Ga3", "atoms_within_4_Å_of_the_defect_or_described_below,_by_their_numbers_in_this_cell,_xyz_in_Å": "the vacant site: 0.00 0.00 0.00; O 139: -1.12 1.18 -0.19; Ga 55: -1.72 -0.62 -0.49; Ga 48: 0.56 1.85 -0.81; O 177: -0.91 -1.87 0.69; Ga 69: 0.77 -1.78 1.37; O 96: 0.99 0.66 -2.07; O 157: -1.27 -1.40 -2.10; O 99: 2.04 1.94 0.34; O 132: 1.85 -0.51 2.12; O 78: 0.10 1.60 2.55; Ga 51: 1.86 1.36 2.07; In 3: -1.77 2.27 1.69; O 178: 1.92 -2.75 0.37; In 4: -0.28 -0.21 -3.48; O 76: -3.42 -0.91 0.08; O 166: 0.55 3.63 -1.37; Ga 60: -1.30 -3.72 0.34; O 144: 3.67 0.42 -1.50; O 111: -3.11 0.86 2.35", "about_this_form": ["A wider search in r²SCAN has since found a lower form at this site and charge."], "atoms": [{"line": "O 1s of atom 139", "is": "the most changed O within 4 Å", "neighbours_(and_how_many_O_each_metal_has)": "Ga at 1.91 Å (4 O), Ga at 1.92 Å (4 O), In at 2.26 Å (5 O)", "from_the_defect_Å": 1.64, "in_the_perfect_film": "Ga at 1.91 Å (5 O), In at 2.14 Å (5 O), In at 2.16 Å (5 O)", "moved_from_there_Å": 1.01, "initial-state_shift_in_r²SCAN_eV": 0.92, "of_which_the_change_from_the_perfect_film_eV": 1.06, "shift_with_the_hole_eV": {"r²SCAN": 0.82, "LAK": 0.86, "HSE06": 0.84}}, {"line": "Ga 2p of atom 48", "is": "the most changed metal within 4 Å", "neighbours": "O at 1.79, 1.86, 1.87 and 1.91 Å; nearest metal Ga at 3.20 Å", "from_the_defect_Å": 2.1, "in_the_perfect_film": "O at 1.82, 1.91, 1.93, 1.99 and 2.00 Å; nearest metal Ga at 3.19 Å", "moved_from_there_Å": 0.12, "initial-state_shift_in_r²SCAN_eV": 0.16, "of_which_the_change_from_the_perfect_film_eV": 0.54, "shift_with_the_hole_eV": {"r²SCAN": 0.21, "LAK": 0.19, "HSE06": 0.23}}], "other_atoms_within_4_Å": {"columns": "the atom (and its neighbours), its distance from the defect in Å, its initial-state shift in r²SCAN, and the change in that from the perfect film, in eV", "rows": ["Ga 55 (4 O) 1.89 0.41 0.23", "O 177 (Ga3) 2.19 0.95 0.73", "Ga 69 (4 O) 2.37 0.58 0.32", "O 96 (InGa2) 2.38 -0.48 0.18", "O 157 (In2Ga) 2.83 0.15 -0.12", "O 99 (Ga3) 2.84 0.53 0.30", "O 132 (Ga3) 2.86 0.52 0.20", "O 78 (In2Ga) 3.01 -0.11 0.09", "Ga 51 (4 O) 3.10 0.09 0.11", "In 3 (5 O) 3.33 0.29 0.20", "O 178 (In2Ga, was In2Ga2) 3.37 0.22 -0.42", "In 4 (5 O) 3.50 -0.09 -0.07", "O 76 (Ga3) 3.54 -0.08 -0.09", "O 166 (InGa2) 3.92 0.46 0.66", "Ga 60 (4 O) 3.96 0.62 0.21", "O 144 (Ga3) 3.99 -0.10 -0.11", "O 111 (InGa2) 3.99 0.13 -0.04"]}, "initial-state_shifts_in_r²SCAN_of_the_cell's_107_O": {"mean_change_from_the_perfect_film_of_the_12_within_4_Å_eV": 0.2, "greatest_eV": {"here": 0.95, "at_the_same_sites_in_the_perfect_film": 0.82}, "number_over_+0.8_eV": {"here": 5, "at_the_same_sites_in_the_perfect_film": 2}}, "rough_addition_to_the_shifts_beside_the_defect_if_it_were_alone,_with_no_background_or_free_carriers,_as_a_point_charge_in_the_film's_calculated_static_permittivity_eV": 0.4, "mean_seconds_for_one_hole_on_16_vCPUs,_with_the_last_two_starting_from_r²SCAN's_orbitals": {"the start in PBEsol": 226, "r²SCAN": 345, "LAK": 398, "HSE06": 2214}, "run_times": ["r²SCAN ground state, with core levels and field gradients, in VASP, 2 runs (179 to 180 atoms): 657 to 662 s each on 16 vCPUs (Intel Xeon).", "single points with a core hole in r²SCAN, then LAK, then HSE06, in VASP, 2 runs (179 atoms): 3,126 to 3,244 s each on 16 vCPUs (Intel Xeon).", "LAK ground state, with core levels and field gradients, in VASP (179 atoms): 829 s on 16 vCPUs (Intel Xeon).", "HSE06 ground state, with core levels and field gradients, in VASP (179 atoms): 3,374 s on 16 vCPUs (Intel Xeon)."]}